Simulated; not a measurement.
{"material": "amorphous C₈₈H₁₂ at 2.746 g/cm³", "family": "covalent amorphous films", "design": {"base": "C", "second": "H", "second_percent": 12, "third": null, "third_percent": 0, "fourth": null, "fourth_percent": 0, "packing": 85}, "nominal_atomic_percent": {"C": 88.0, "H": 12.0}, "method": "Learned potentials (NEPs) cooled 6 melts of about 108 atoms (starting temperature 4000 K) at 8.8 to 560 K/ps, at the design's density. Of several coolings of each, the amorphous one of lowest energy was annealed by the learned potential PET-MAD. The amorphous ones were 5 from NEP89. r²SCAN+rVV10 then relaxed each glass's atoms at 0 K. Springs hindered gas molecules from forming while it was hot, and where there is Si they also hinder any O from bonding to C or H. The density is an input. So fast a quench leaves far more dangling bonds than a real film has, and the composition may really crystallise or unmix. VASP then calculated the cells in r²SCAN+rVV10 at one k-point, without spin. A cell counts as relaxed if no force is over 0.15 eV/Å. A learned potential proposes how the ions follow a strain or a field, and directions in which it slides are pinned. That can leave one cell's modulus a fifth too high. The moduli are Voigt's averages, an upper bound. Neighbours are counted within 0.4 Å of the sum of their covalent radii but not across four-membered rings, and their means are over the atoms other than hydrogen. The mean bond length averages each kind of bond's median, and leaves out bonds to hydrogen. The formation energy is from the elements' crystals and molecules, whose runs had their own cutoff and k-meshes, with no correction. The electrons' responses are plain r²SCAN's. The spectrum is of independent electrons on a finer mesh, with the empty bands raised by HSE06's shift. The index is at 633 nm, from ε∞ in a finite field, with that spectrum's dispersion. A defect's absorption can pull a cell's index below √ε∞.", "check_against_measurements": {"summary": "Against measurements on deposited films, at their measured densities, this method's mean error, and its root-mean-square error in a change, were: Young's modulus 15% high and 31% (9 cases, and 4 with no value); index 31% high and 76% (10 cases, and 7 with no value); dielectric constant κ 4% low and 23% (13 cases, and 1 with no value). Over amorphous materials of all sorts, they were 1% high and 2% for 50 bond lengths, and 1% high and 13% for 53 coordination numbers. The index did no better than predicting no change. No formation energy or thermal conductivity was compared.", "properties": {"Young's modulus": {"bar": "missed, with an error in a change of 31%, against a bar of 22% and 143% for predicting no change", "least_change_taken_as_resolved": "37%"}, "dielectric constant κ": {"bar": "missed, with an error in a change of 23%, against a bar of 15% and 40% for predicting no change", "least_change_taken_as_resolved": "27%"}, "mean bond length": {"bar": "missed, with an error in a change of 2.7% among films, against a bar of 2% and 22% for predicting no change", "least_change_taken_as_resolved": "4%"}, "mean coordination number": {"bar": "missed, with an error in a change of 13% (15% among films), against a bar of 10% and 69% for predicting no change", "least_change_taken_as_resolved": "17%"}}, "failed": {"refractive index": "an error in a change of 76%, against a bar of 3.5% and 18% for predicting no change"}}, "caution": "Some of these results are doubtful; see the notes after them.", "density_g_per_cm3": {"mean": 2.746, "standard_error": 0.0, "cells": 5}, "youngs_modulus_gpa": {"mean": 505.182, "standard_error": 10.518, "cells": 5}, "mean_coordination": {"mean": 3.522, "standard_error": 0.026, "cells": 5}, "mean_bond_length_angstrom": {"mean": 1.502, "standard_error": 0.006, "cells": 5}, "formation_energy_ev_per_atom": {"mean": 0.492, "standard_error": 0.019, "cells": 5}, "pressure_gpa": {"mean": 10.393, "standard_error": 2.16, "cells": 5}, "reuss_lower_bound_on_youngs_modulus_gpa": 462.59, "neighbours": {"C": {"C": {"number": 3.388, "median_distance_angstrom": 1.502}, "H": {"number": 0.134, "median_distance_angstrom": 1.083}}, "H": {"C": {"number": 1.0, "median_distance_angstrom": 1.083}}}, "notes_on_the_results": {"remarks": ["1 of the 6 melts ended with crystallites or stacked layers, and is left out.", "Cell 1 gave no response to a field. Its ε∞ was very uneven or far too large, as a level in the gap can make it, and is left out.", "Cell 2 gave no response to a field. Its gap in r²SCAN is under 0.25 eV, which is too narrow for a finite field.", "Cell 4 gave no response to a field. Its gap in r²SCAN is under 0.25 eV, which is too narrow for a finite field.", "HSE06's highest filled and lowest empty levels at Γ, which may be a defect's, lie 0.64, 0.50, 0.44 eV apart in the cells. It puts the six levels on each side of the gap 0.63 eV further apart, on average, than r²SCAN does."]}, "run_times": ["melt and quenches on learned NEPs in LAMMPS, and an anneal on PET-MAD-S 1.6, 6 runs (105 to 112 atoms): 5,535 to 7,261 s each on 4 vCPUs (AMD EPYC).", "r²SCAN+rVV10 relaxation in VASP, 5 runs (105 to 112 atoms): 192 to 833 s each on 16 vCPUs (AMD EPYC, Intel Xeon).", "r²SCAN response to a field in VASP (112 atoms): 1,825 s on 16 vCPUs (AMD EPYC).", "r²SCAN+rVV10 force constants in VASP (112 atoms): 776 s on 16 vCPUs (AMD EPYC).", "r²SCAN+rVV10 elastic constants in VASP, 5 runs (105 to 112 atoms): 635 to 820 s each on 16 vCPUs (AMD EPYC).", "HSE06 levels in VASP, 3 runs (106 to 112 atoms): 72 to 97 s each on 16 vCPUs (AMD EPYC).", "r²SCAN optical spectrum in VASP, 3 runs (106 to 112 atoms): 215 to 495 s each on 16 vCPUs (AMD EPYC).", "r²SCAN response to a field in VASP, with no result, 2 runs: 40 to 55 s each on 16 vCPUs (AMD EPYC, Intel Xeon)."]}